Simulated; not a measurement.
{"formula": "NiCoTeO6", "space_group": "P4_2nm", "property": "electronic permittivity and Born charges", "method": {"name": "HSE06 perturbation theory, with the ions held, on the structure from r²SCAN+U (U = 2.4 eV on Ni and 2.3 eV on Co), in its magnetic order", "program": "dft", "known_error": "In our tests of HSE06 on 15 magnetic insulators, beside four in which it gave no value or didn't finish, the electronic permittivity was typically 6% from the measured one, and no crystal's mean error was much over 10%, except in two compounds of Eu, whose values were 20 and 51% too high."}, "notes": ["The indices and the reflectance, at normal incidence, hold well below the gap and above the vibrations, and the polarisability is by Clausius and Mossotti's relation. A single permittivity is a mean over directions, and the single index and the reflectance follow from the mean electronic permittivity. The principal indices are listed lowest first, and the birefringence is their spread.", "Tensors have x along a and y in the plane of a and b, and a Born tensor is that of the atom at its site's listed position, with a row for each direction of the field. An element's sites are numbered in the structure's order.", "The structure's stability wasn't tested in HSE06.", "The values leave out spin–orbit coupling.", "The remaining notes are on the crystal's structure and ground state.", "In our tests on oxides, the gap in r²SCAN with a U missed measured ones by 0.5 eV on average, and was about as often too wide as too narrow.", "r²SCAN+U can choose the wrong magnetic order, or give one to a crystal that really has none."], "caution": "Some of these results are doubtful; see the notes after them.", "values": {"electronic_permittivity": 10.0, "refractive_index": 3.16, "principal_refractive_indices": [3.153, 3.171, 3.171], "birefringence": 0.018, "reflectance_below_the_gap": 0.27, "electronic_polarisability_Å3_per_formula_unit": 16.2, "electronic_permittivity_tensor": [[10.1, 0, 0], [0, 10.1, 0], [0, 0, 9.94]], "born_charges_e": [{"site": "Ni", "mean": 2.21, "tensor": [[2.0, -0.01, 0], [-0.01, 2.0, 0], [0, 0, 2.65]]}, {"site": "Co", "mean": 3.67, "tensor": [[3.93, -1.49, 0], [-1.49, 3.93, 0], [0, 0, 3.15]]}, {"site": "Te", "mean": 6.85, "tensor": [[6.77, -0.82, 0], [-0.82, 6.77, 0], [0, 0, 7.03]]}, {"site": "O1", "mean": -1.57, "tensor": [[-1.08, 0.04, -0.72], [0.04, -1.08, -0.72], [0.03, 0.03, -2.55]]}, {"site": "O2", "mean": -2.43, "tensor": [[-2.31, -1.24, 0.58], [-1.24, -2.31, 0.58], [1.16, 1.16, -2.67]]}, {"site": "O3", "mean": -2.37, "tensor": [[-2.95, -1.96, -1.31], [-1.96, -2.95, -1.31], [-0.31, -0.31, -1.2]]}]}, "structure": {"cell": {"a": 4.483, "c": 8.998}, "sites": [["Ni", "2a", 0, 0, 0], ["Co", "2a", 0, 0, 0.3334], ["Te", "2a", 0, 0, 0.6674], ["O", "4c", 0.189, 0.189, 0.4979], ["O", "4c", 0.1956, 0.1956, 0.1712], ["O", "4c", 0.202, 0.202, 0.8305]], "relaxed_in": "r²SCAN+U (U = 2.4 eV on Ni and 2.3 eV on Co)", "starting_structure": "a calculated one from the Alexandria database"}, "ground_state": {"method": "r²SCAN+U", "program": "dft", "energy_above_hull_meV_per_atom": 48, "magnetic_order": "ferromagnetic"}, "notes_on_the_results": {"notes": ["Where the gap without exact exchange is narrow or closed, as it is here, HSE06's electronic permittivity can be far off."]}, "run_times": {"this_property": ["HSE06 single point (18 atoms, 75 k-points, spin-polarised): 5.7 min on 16 vCPUs (Intel Xeon).", "HSE06 DFPT permittivity and Born charges with their ground state (18 atoms, 75 k-points, further k-points of its own for the field's response, spin-polarised): 42 min on 32 vCPUs (Intel Xeon).", "Together these used 24 vCPU-hours."]}}